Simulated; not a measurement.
{"material": "ZrO2 with Al on 6.25% of the cation sites and compensating vacancies on 1.56% of the O sites, as a (001) film at -2% biaxial strain", "series": ["Fluorite oxides with 2 Al on cation sites and 1 anion vacancy, in a cell of 32 formula units, as a (001) film at -2% strain: the host changes", "ZrO2 with 2 Al on cation sites and 1 anion vacancy, in a cell of 32 formula units, as a (001) film: the strain changes", "ZrO2 with 2 X on cation sites and 1 anion vacancy, in a cell of 32 formula units, as a (001) film at -2% strain: the element X changes", "ZrO2 with 2n Al on cation sites and n anion vacancies, in a cell of 32 formula units, as a (001) film at -2% strain: the number n changes"], "method": "Plane-wave PAW DFT in our DFT code, with static nuclei, in a neutral periodic cell of 32 formula units, Zr30Al2O63. Structures were searched with the learned potential PET-MAD, which also proposed the steps, and relaxed on r²SCAN+rVV10's forces at the k-point (¼, ¼, ¼). Values in r²SCAN, PBEsol and LDA are each relaxed again in that functional, on its own lattice, and HSE06's are single points on the r²SCAN+rVV10 structures. Energies, gaps and charges are taken on four k-points that include Γ, after a search for lower electronic states, which also tries spin in the main method, and in the others if the gap is narrow. A gap is between the last filled and the first empty level there, a defect's included. The smooth cutoff is centred at 570 eV, or 510 eV in HSE06. The film is a bulk cell with no surfaces, whose plane is held at this strain from the same composition's stress-free polar phase (positive is tensile). It can stretch and shear out of that plane. The polar phase's long axis is a, its polar and spacer layers alternate along b, and its polar axis is c. Space groups are those of the pure oxides. Each phase was tested for a plateau by relaxing its atoms further, towards 0.001 eV/Å, and then its cell if they moved, and any fall of over 0.5 meV per formula unit was kept. The cations are in one fixed quasi-random arrangement. Coordinations are Hoppe's effective ones, with their weighted bond lengths. PET-MAD tried each compensating vacancy or guest anion on each site in turn, separately in each stress-free phase. The search for the tetragonal phase leans against forms in which Hf and Zr lose their eighth bond, and of two searches for a sevenfold phase, one that keeps it whole is preferred to one that half collapses. Each rival phase is clamped to the same plane, in the lowest of the orientations that fit it best. The polar phase has the film's named orientation, and is listed again in its own lowest one, which is the fair match for its rivals. Lattices are in the first one's axes. The orientations that are tried follow the pure phase's shape and symmetry, so with dopants or vacancies an untried one can lie lower. The other methods keep the main one's orientations, which needn't be their lowest, as the functionals differ in how far they favour a denser one. A phase that wasn't found may last in an orientation that fits less well. Two cells' levels are lined up by the mean electrostatic potential at their O atoms. There is no vibrational, surface or interface energy.", "known_errors": ["The checks against measurements give mean differences, for r²SCAN+rVV10 unless another method is named. Our marks were set beforehand. A value's is in brackets, and changes between compositions or stresses have to be within 50% of their size, with 80% going the right way.", "The polar phase's lattice constants, against measured ones of HfO2 with Ce, Y or Zr and of ZrO2: 0.6% off on 16 values (mark 1%). This met our marks.", "The HSE06 gap, against a film of Hf0.5Zr0.5O2: 6% too high on 1 value (mark 10%). This met our marks.", "The tetragonal phase's energy over the monoclinic's at 0 K, against the heats of that change in hot HfO2 and ZrO2: 28% too high on 2 values (mark 30%); the change is 98% off. This missed our marks.", "Whether the dopants with which one lab found a high remanent polarisation (Y, La, Sr, Ba, Nd, Sm and Er) favour polar over monoclinic HfO2, at 6.25%, more than those with a low one (Al, Ga, In, Mg, Co and Ni): 42 of 42 pairs go the right way. This met our marks. The order within either group wasn't tested.", "Which way HfO2's phases move with more Y, Sr, Ba, Mg or Ce, against experiment: 5 of 6 go the right way. This met our marks. The wrong one is Mg's.", "Other dopants weren't checked, nor the effects of vacancies or strain.", "VASP's r²SCAN+rVV10 differs by 6% on 23 energies (of 36 meV per formula unit on average).", "In undoped crystals, on 33 energies (of 47 meV per formula unit on average), the differences from the RPA are 6% for r²SCAN+rVV10, 33% for r²SCAN, 13% for PBEsol, 35% for LDA and 50% for HSE06.", "A doped cell's stress-free phases are searched twice, the second time harder. So a lower form may remain.", "Another quasi-random arrangement of the dopants changed 84 energies between phases by 24% on average, and 28 meV per formula unit at most."], "energy_over_the_polar_phase_meV_per_formula_unit": {"monoclinic (P2₁/c)": {"r²SCAN+rVV10": -17.5, "r²SCAN": -33.0, "PBEsol": -33.3, "LDA": -17.9, "HSE06": -42.1, "methods_agree_on_the_sign": "yes"}, "antipolar orthorhombic (Pbca)": {"r²SCAN+rVV10": -16.8, "r²SCAN": -10.5, "PBEsol": -17.0, "LDA": -21.3, "HSE06": -7.9, "methods_agree_on_the_sign": "yes"}, "tetragonal (P4₂/nmc)": {"r²SCAN+rVV10": -9.0, "r²SCAN": -4.5, "PBEsol": -8.3, "LDA": -25.7, "HSE06": -5.2, "methods_agree_on_the_sign": "yes"}, "best-oriented polar": {"r²SCAN+rVV10": -18.0, "r²SCAN": -16.1, "PBEsol": -18.0, "LDA": -20.7, "HSE06": -17.0, "methods_agree_on_the_sign": "yes"}}, "lowest_of_these": {"r²SCAN+rVV10": "best-oriented polar or monoclinic or antipolar (within 2 meV)", "r²SCAN": "monoclinic", "PBEsol": "monoclinic", "LDA": "tetragonal", "HSE06": "monoclinic"}, "changes": {"from": "ZrO2 with Al on 6.25% of the cation sites and compensating vacancies on 1.56% of the O sites, as a (001) film at 0% biaxial strain", "the monoclinic (P2₁/c) phase's energy over that of the polar phase in the film's named orientation, in meV per formula unit": {"r²SCAN+rVV10": 0.7, "r²SCAN": -2.0, "PBEsol": 3.2, "LDA": 5.9, "HSE06": 1.4, "methods_agree_on_the_sign": "too close to tell"}, "the antipolar orthorhombic (Pbca) phase's energy over that of the polar phase in the film's named orientation, in meV per formula unit": {"r²SCAN+rVV10": -25.9, "r²SCAN": -25.2, "PBEsol": -25.4, "LDA": -27.4, "HSE06": -25.1, "methods_agree_on_the_sign": "yes"}, "the tetragonal (P4₂/nmc) phase's energy over that of the polar phase in the film's named orientation, in meV per formula unit": {"r²SCAN+rVV10": -8.5, "r²SCAN": -5.6, "PBEsol": -10.2, "LDA": -18.8, "HSE06": -8.0, "methods_agree_on_the_sign": "yes"}, "the best-oriented polar phase's energy over that of the polar phase in the film's named orientation, in meV per formula unit": {"r²SCAN+rVV10": -18.0, "r²SCAN": -16.1, "PBEsol": -18.0, "LDA": -20.7, "HSE06": -17.0, "methods_agree_on_the_sign": "yes"}, "the polar phase's gap, in eV": {"r²SCAN+rVV10": 0.04, "r²SCAN": 0.04, "PBEsol": 0.03, "LDA": 0.0, "HSE06": 0.05, "methods_agree_on_the_sign": "too close to tell"}, "the polar phase's last filled and first empty levels, in eV": {"HSE06": [0.1, 0.14]}}, "phases": {"polar orthorhombic (Pca2₁)": {"search": "PET-MAD relaxed 17 starts, of which 17 kept this phase, and r²SCAN+rVV10 refined 1.", "r²SCAN+rVV10": {"a_b_c_A": [5.151, 4.943, 5.131], "angles_deg": [90.4, 90.6, 90.0], "volume_per_cation_site_A3": 32.66, "by_element": {"Al": {"coordination": 5.2, "bond_A": 1.905, "bader_charge_e": 2.6}, "Zr": {"coordination": 6.6, "bond_A": 2.127, "bader_charge_e": 2.68}, "O": {"coordination": 3.3, "bond_A": 2.109, "bader_charge_e": -1.36}}, "mean_anion_shifts_from_fluorite_A": {"tetragonal_along_a": 0.331, "polar_along_c": 0.246, "antipolar_along_c": 0.246}, "mean_stress_in_the_plane_GPa": -8.8, "rms_shift_from_the_pure_phase_A": 0.17}, "r²SCAN": {"a_b_c_A": [5.171, 4.953, 5.142], "angles_deg": [90.5, 90.5, 90.0]}, "PBEsol": {"a_b_c_A": [5.136, 4.933, 5.122], "angles_deg": [90.5, 90.6, 90.0]}, "LDA": {"a_b_c_A": [5.086, 4.9, 5.087], "angles_deg": [90.5, 90.7, 90.0]}, "gap_eV": {"r²SCAN+rVV10": 4.08, "r²SCAN": 4.1, "PBEsol": 3.61, "LDA": 3.6, "HSE06": 5.2}, "lowest_sites_found": [{"what": "anion vacancy", "bonded_sites": ["Al", "Zr", "Zr"], "nearest_dopant_A": 2.1}]}, "monoclinic (P2₁/c)": {"search": "PET-MAD relaxed 20 starts, of which 20 kept this phase, and r²SCAN+rVV10 refined 4.", "r²SCAN+rVV10": {"a_b_c_A": [5.151, 4.943, 5.362], "angles_deg": [82.4, 89.7, 90.0], "volume_per_cation_site_A3": 33.83, "by_element": {"Al": {"coordination": 5.2, "bond_A": 1.918, "bader_charge_e": 2.59}, "Zr": {"coordination": 6.5, "bond_A": 2.118, "bader_charge_e": 2.67}, "O": {"coordination": 3.3, "bond_A": 2.104, "bader_charge_e": -1.35}}, "mean_stress_in_the_plane_GPa": -7.9}, "r²SCAN": {"a_b_c_A": [5.171, 4.953, 5.391], "angles_deg": [82.1, 89.5, 90.0]}, "PBEsol": {"a_b_c_A": [5.136, 4.933, 5.361], "angles_deg": [81.9, 89.6, 90.0]}, "LDA": {"a_b_c_A": [5.086, 4.9, 5.314], "angles_deg": [82.0, 89.8, 90.0]}, "gap_eV": {"r²SCAN+rVV10": 4.07, "r²SCAN": 4.14, "PBEsol": 3.56, "LDA": 3.52, "HSE06": 5.16}, "last_filled_and_first_empty_levels'_shifts_from_the_polar_phase_eV": {"HSE06": [-0.07, -0.11]}, "lowest_sites_found": [{"what": "anion vacancy", "bonded_sites": ["Al", "Zr", "Zr"], "nearest_dopant_A": 2.0}]}, "antipolar orthorhombic (Pbca)": {"search": "PET-MAD relaxed 18 starts, of which 18 kept this phase, and r²SCAN+rVV10 refined 1.", "r²SCAN+rVV10": {"a_b_c_A": [5.151, 4.943, 5.238], "angles_deg": [89.5, 90.1, 90.0], "volume_per_cation_site_A3": 33.35, "by_element": {"Al": {"coordination": 4.8, "bond_A": 1.909, "bader_charge_e": 2.59}, "Zr": {"coordination": 6.7, "bond_A": 2.143, "bader_charge_e": 2.68}, "O": {"coordination": 3.3, "bond_A": 2.123, "bader_charge_e": -1.36}}, "mean_stress_in_the_plane_GPa": 0.3}, "r²SCAN": {"a_b_c_A": [5.171, 4.953, 5.247], "angles_deg": [89.5, 90.2, 90.0]}, "PBEsol": {"a_b_c_A": [5.136, 4.933, 5.228], "angles_deg": [89.5, 90.0, 90.0]}, "LDA": {"a_b_c_A": [5.086, 4.9, 5.191], "angles_deg": [89.5, 89.9, 90.0]}, "gap_eV": {"r²SCAN+rVV10": 4.11, "r²SCAN": 4.12, "PBEsol": 3.58, "LDA": 3.57, "HSE06": 5.24}, "last_filled_and_first_empty_levels'_shifts_from_the_polar_phase_eV": {"HSE06": [-0.1, -0.06]}, "lowest_sites_found": [{"what": "anion vacancy", "bonded_sites": ["Al", "Zr", "Zr"], "nearest_dopant_A": 2.1}]}, "tetragonal (P4₂/nmc)": {"search": "PET-MAD relaxed 18 starts, of which 18 kept this phase, and r²SCAN+rVV10 refined 2.", "r²SCAN+rVV10": {"a_b_c_A": [5.151, 4.943, 5.109], "angles_deg": [89.6, 89.0, 90.0], "volume_per_cation_site_A3": 32.52, "by_element": {"Al": {"coordination": 4.0, "bond_A": 1.818, "bader_charge_e": 2.59}, "Zr": {"coordination": 6.7, "bond_A": 2.139, "bader_charge_e": 2.69}, "O": {"coordination": 3.2, "bond_A": 2.111, "bader_charge_e": -1.36}}, "mean_stress_in_the_plane_GPa": -7.4, "rms_shift_from_the_pure_phase_A": 0.16, "share_of_Hf_and_Zr_with_eight_bonds_of_those_that_vacancies_allow": 0.95}, "r²SCAN": {"a_b_c_A": [5.171, 4.953, 5.122], "angles_deg": [89.5, 88.8, 90.0]}, "PBEsol": {"a_b_c_A": [5.136, 4.933, 5.097], "angles_deg": [89.6, 89.0, 90.0]}, "LDA": {"a_b_c_A": [5.086, 4.9, 5.056], "angles_deg": [89.7, 89.3, 90.0]}, "gap_eV": {"r²SCAN+rVV10": 4.37, "r²SCAN": 4.38, "PBEsol": 3.91, "LDA": 3.93, "HSE06": 5.49}, "last_filled_and_first_empty_levels'_shifts_from_the_polar_phase_eV": {"HSE06": [-0.2, 0.09]}, "lowest_sites_found": [{"what": "anion vacancy", "bonded_sites": ["Al", "Zr", "Zr", "Zr"], "nearest_dopant_A": 2.4}]}, "best-oriented polar": {"search": "PET-MAD relaxed 18 starts, of which 18 kept this phase, and r²SCAN+rVV10 refined 2.", "r²SCAN+rVV10": {"a_b_c_A": [5.151, 4.943, 5.274], "angles_deg": [89.8, 90.2, 90.0], "volume_per_cation_site_A3": 33.57, "by_element": {"Al": {"coordination": 5.0, "bond_A": 1.898, "bader_charge_e": 2.59}, "Zr": {"coordination": 6.5, "bond_A": 2.136, "bader_charge_e": 2.69}, "O": {"coordination": 3.2, "bond_A": 2.118, "bader_charge_e": -1.36}}, "mean_stress_in_the_plane_GPa": -0.4}, "r²SCAN": {"a_b_c_A": [5.171, 4.953, 5.293], "angles_deg": [89.8, 90.1, 90.0]}, "PBEsol": {"a_b_c_A": [5.136, 4.933, 5.259], "angles_deg": [89.9, 90.3, 90.0]}, "LDA": {"a_b_c_A": [5.086, 4.9, 5.209], "angles_deg": [89.8, 90.5, 90.0]}, "gap_eV": {"r²SCAN+rVV10": 4.03, "r²SCAN": 4.05, "PBEsol": 3.57, "LDA": 3.59, "HSE06": 5.14}, "last_filled_and_first_empty_levels'_shifts_from_the_polar_phase_eV": {"HSE06": [-0.1, -0.16]}}, "non-polar orthorhombic (Pbcn)": {"not_found": "It wasn't found without stress, so it wasn't tried as a film."}}, "r²SCAN+rVV10_structure_of_the_polar_phase": {"cell_A": [[10.303, 0.0, 0.0], [0.0, 9.886, 0.0], [-0.106, -0.08, 10.262]], "fractional_positions": {"Al": "0.9974 0.0076 0.0036; 0.2166 0.4936 0.2689", "Zr": "0.0148 0.0065 0.5033; 0.9864 0.2384 0.2493; 0.9885 0.2338 0.7608; 0.0221 0.5097 0.0072; 0.0124 0.5043 0.5016; 0.0016 0.7506 0.2505; 0.9828 0.7443 0.7501; 0.2326 0.0108 0.2420; 0.2466 0.0066 0.7479; 0.2612 0.2500 0.0117; 0.2645 0.2396 0.5004; 0.2325 0.5107 0.7464; 0.2682 0.7329 0.0145; 0.2623 0.7308 0.4845; 0.5088 0.0127 0.9964; 0.5144 0.0076 0.4959; 0.4826 0.2513 0.2503; 0.4836 0.2471 0.7512; 0.5229 0.5128 0.9948; 0.5139 0.5087 0.4928; 0.4906 0.7409 0.2474; 0.4782 0.7406 0.7412; 0.7341 0.0113 0.2449; 0.7327 0.0086 0.7501; 0.7656 0.2407 0.9992; 0.7659 0.2394 0.5011; 0.7424 0.5097 0.2487; 0.7356 0.5109 0.7473; 0.7736 0.7479 0.9999; 0.7645 0.7397 0.4961", "O": "0.1315 0.1493 0.1322; 0.1169 0.1370 0.3807; 0.1371 0.1446 0.6336; 0.1099 0.0932 0.8900; 0.0692 0.4083 0.1862; 0.1836 0.4048 0.4282; 0.0643 0.4071 0.6823; 0.1813 0.4064 0.9193; 0.1546 0.6261 0.1392; 0.1142 0.6285 0.3734; 0.1305 0.6452 0.6241; 0.1206 0.6592 0.8834; 0.0876 0.8940 0.1209; 0.1649 0.8872 0.3913; 0.0753 0.9060 0.6767; 0.3824 0.1133 0.1261; 0.3646 0.0995 0.3753; 0.3843 0.1040 0.6275; 0.3584 0.1221 0.8765; 0.3144 0.3584 0.1865; 0.4366 0.3322 0.4358; 0.3167 0.3430 0.6779; 0.4348 0.3447 0.9339; 0.4030 0.6238 0.1090; 0.3592 0.5932 0.3562; 0.3792 0.6026 0.6158; 0.3690 0.6088 0.8697; 0.3297 0.8507 0.1710; 0.4292 0.8344 0.4239; 0.3158 0.8416 0.6565; 0.3817 0.8706 0.9019; 0.6310 0.1478 0.1228; 0.6168 0.1452 0.3730; 0.6323 0.1450 0.6248; 0.6113 0.1447 0.8753; 0.5700 0.4148 0.1793; 0.6860 0.4104 0.4307; 0.5664 0.4142 0.6790; 0.6905 0.4126 0.9264; 0.6483 0.6459 0.1241; 0.6182 0.6421 0.3723; 0.6288 0.6477 0.6210; 0.6179 0.6526 0.8717; 0.5717 0.9073 0.1666; 0.6783 0.9064 0.4211; 0.5644 0.9096 0.6759; 0.6697 0.9066 0.9257; 0.8886 0.0961 0.1181; 0.8670 0.1004 0.3751; 0.8854 0.1025 0.6270; 0.8596 0.1090 0.8749; 0.8182 0.3356 0.1802; 0.9337 0.3345 0.4309; 0.8193 0.3366 0.6852; 0.9424 0.3353 0.9389; 0.8968 0.6119 0.1279; 0.8697 0.6054 0.3757; 0.8799 0.6038 0.6258; 0.8717 0.6077 0.8780; 0.8292 0.8441 0.1813; 0.9322 0.8391 0.4292; 0.8169 0.8415 0.6741; 0.9320 0.8594 0.9202"}}, "run_times": ["one phase's search with PET-MAD, and its r²SCAN+rVV10 relaxations in our DFT code, 10 runs (95 atoms): 533 to 2,902 s each on 4 vCPUs (AMD EPYC).", "tighter r²SCAN+rVV10 relaxations of the phases in our DFT code, 6 runs (95 atoms): 44 to 65 s each on 8 vCPUs (AMD EPYC, Intel Xeon).", "one phase's r²SCAN+rVV10 relaxations in our DFT code as a clamped film, with starts and steps from PET-MAD, 5 runs (95 atoms): 205 to 587 s each on 4 vCPUs (AMD EPYC).", "r²SCAN+rVV10 single points in our DFT code, with a search for lower electronic states and Bader charges (95 atoms): 894 s on 8 vCPUs (AMD EPYC).", "the phases, bands and saddle relaxed again in r²SCAN, in our DFT code, with steps from PET-MAD (95 atoms): 1,273 s on 8 vCPUs (Intel Xeon).", "tighter r²SCAN relaxations of the phases in our DFT code (95 atoms): 174 s on 8 vCPUs (AMD EPYC).", "r²SCAN single points in our DFT code, with a search for lower electronic states (95 atoms): 1,039 s on 8 vCPUs (Intel Xeon).", "the phases, bands and saddle relaxed again in PBEsol, in our DFT code, with steps from PET-MAD (95 atoms): 498 s on 8 vCPUs (AMD EPYC).", "tighter PBEsol relaxations of the phases in our DFT code (95 atoms): 315 s on 8 vCPUs (Intel Xeon).", "PBEsol single points in our DFT code, with a search for lower electronic states (95 atoms): 136 s on 8 vCPUs (Intel Xeon).", "the phases, bands and saddle relaxed again in LDA, in our DFT code, with steps from PET-MAD (95 atoms): 1,532 s on 8 vCPUs (Intel Xeon).", "tighter LDA relaxations of the phases in our DFT code (95 atoms): 148 s on 8 vCPUs (Intel Xeon).", "LDA single points in our DFT code, with a search for lower electronic states (95 atoms): 173 s on 8 vCPUs (AMD EPYC).", "HSE06 single points in our DFT code, with a search for lower electronic states (95 atoms): 2,197 s on 16 vCPUs (Intel Xeon 6975P-C).", "HSE06 single points in our DFT code, with a search for lower electronic states (95 atoms): 12 s on one H100."]}